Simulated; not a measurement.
{"title": "A matched pair for the selective deposition of Ru: Ru(EtCp)(dmpd), with Hacac as the inhibitor, on TiN(100) and on SiO₂", "precursor": "Ru(EtCp)(dmpd) [(2,4-dimethylpentadienyl)(ethylcyclopentadienyl)ruthenium]", "inhibitor": "Hacac [acetylacetone (enol)]", "co-reactant": "H₂ [hydrogen]", "series": ["Selective deposition: each precursor, after Hacac [acetylacetone (enol)], on two surfaces. The first is bare TiN(100), and the second is amorphous SiO₂ with 4.1 OH per nm²", "Selective deposition: Ru(EtCp)(dmpd) [(2,4-dimethylpentadienyl)(ethylcyclopentadienyl)ruthenium], after each inhibitor, on two surfaces. The first is bare TiN(100), and the second is amorphous SiO₂ with 4.1 OH per nm²"], "method": "Plane-wave PAW DFT, on periodic slabs. Learned potentials quenched any glass and proposed the poses and paths, and r²SCAN+rVV10 refined the lowest, so it gives the structures, bond lengths and charges. The other functionals' energies are single points on those structures, with hybrids only where the slab has a gap. A lower pose or path may exist, and only a few sorts of first reaction were searched. On a layer those were up to three sorts at what is left of the surface, and one attack on the inhibitor.", "known_errors": "Such calculations failed our test of whether they predict a measured selectivity. A kinetic rule, which we fixed beforehand, turned their energies into a call of growth on one surface, on the other, or with no selectivity. It was right for 22 of 50 published cases (44%), where always saying “no selectivity” is right for 25. Of the 25 selective cases it got 6 and had 3 backwards, and it called 9 of the other 25 selective. Where all the functionals agreed it was right for 19 of 38. On 24 further cases it got 11, as does that same guess. This tests the slabs, the energies and that rule together, and says nothing of any one energy's accuracy. The simpler comparisons of rates that are given here weren't tested themselves, and neither they nor the methods' agreement should be read as a forecast of whether or where a film grows. Each surface is one small, ideal patch, which is taken to stay as it is. A rate is that of the most reactive site that was found, however scarce, so a face with few such sites can seem as reactive as one with many. Steps, grain boundaries, dirt, later reactions, the precursor's decomposition in the gas and the growth of nuclei are left out, so a ratio of first steps' rates isn't a film's selectivity. This method's transition states missed our check against measurements: r²SCAN+rVV10 put 18 of 19, mostly of small molecules on silicon and metals, lower against the gas than experiments do, and was off by 0.38 eV on average (76% of their mean size, or 3.7 decades in a rate at 250 °C), and rev-vdW-DF2 by 0.30 eV (59%). A second check judged r²SCAN+rVV10's mean errors by pass marks that we fixed beforehand. Its measurements are mostly of small molecules, and its desorptions mostly of weakly bound ones, near 200 K. The 55 free-energy barriers to desorption from metals were 22% off, mostly too high, which passes, but is no better than guessing one value for all (rev-vdW-DF2 was 30% off, mostly too low, and misses). Without Au and Ag r²SCAN+rVV10's error is 32%, which would miss. The 31 on bare oxides and graphite were 18% off, which passes (rev-vdW-DF2 was 29% off, and misses). The 20 prefactors of desorption were 1.5 decades off, mostly too high, which only just passes, but is no better than guessing one value for all. The 16 free-energy barriers to a first reaction on metals were 26% off, mostly too low, which misses (rev-vdW-DF2 was 26% off, mostly too low, and misses). The 14 free-energy barriers to a layer's decomposition on metals were 51% off, mostly too high, which misses, and is no better than guessing one value for all (rev-vdW-DF2 was 50% off, and misses). The worst was four times too high, in a perfect layer that left its fragments no free site, and 3 more layers gave no value. The 10 chances that a precursor reacts at a collision were 4.2 decades off, too high in 8, which misses, and is no better than guessing one value for all (rev-vdW-DF2 was 4.0 decades off, too high in 8, and misses). About half of those references are our estimates from the dose that saturates a face, whereas the calculation is for its best site. The 12 chances that H₂ or CH₄ reacts at a collision with a metal were 1.6 decades off, too high in 12, which passes (rev-vdW-DF2 was 1.0 decades off, too high in 10, and passes). The 43 full layers' densities were 27% off, which misses. On metals the outcome was right for 42 of 43 molecules that react on heating, and 18 of 27 that leave whole, which misses. Another 5 of its slowest cases hadn't ended. No rate was checked for a precursor of Mo, Ru or Hf, on a native oxide, or for any precursor on a layer. The SiO₂ slab isn't in its lowest form. The values here count from the slab as it was prepared, unless they say otherwise.", "definitions": "Energies are electronic ones, in eV, with no zero-point term. A binding energy, a top and a reaction energy count from the surface and the molecule apart, and are negative where they lie lower. A reaction's top is its highest saddle, or what stands in for one, and its products may lie higher still. Its barrier is that top above the whole molecule's bound state, as it's given. No barrier was searched between that state and the gas or a path's start, so the desorption barrier is taken as the binding's size. A reaction's values are those of the site where its path was followed, and its product may lie lower at another. A table of the fastest reaction's rates takes each method's own fastest at each temperature. But on a layer each reaction's way in from the gas was followed too, and gives the top where it's the harder step. A layer's loss counts from the intact layer, with any co-reactant apart. It's that of one of the better-held molecules, so a weaker one may go sooner, and the last ones later. A method that has no value for it is given r²SCAN+rVV10's in the fates. Those and the uptakes are a freshly dosed layer's, before any co-reactant. A star marks what is bound to the surface, and ·H a molecule or ligand that has taken up a hydrogen.", "rates": {"about": "Rates are by transition-state theory, from each named method's energies on r²SCAN+rVV10's structures, with a value for each temperature. The spread is the range of the methods' logarithms. rev-vdW-DF2 and optB88-vdW are close kin, so their agreement shows little. Gases are ideal, with their translation, rigid rotation, symmetry number and spin. Calculated vibrations are r²SCAN+rVV10's harmonic ones, of the whole molecule and of the surface's light atoms that it engages. A small imaginary one counts as real, and any under 50 cm⁻¹ is raised to that. Estimated vibrations come from a rule of ours, which turns a gas's rigid motions into soft vibrations and is fitted to calculated ones, so their prefactors are only typical ones. On 919 calculated states, most of them outside that fit, it misses the free energy's thermal part by 12% on average (about 13-fold in a rate at 280 °C), and by far more with bulky ligands, so it's shifted to match a like calculated state where there is one. For a bulky precursor that is bonded or reacting on an insulator's layer, that shift instead comes from fits of ours to how tightly its structure is held, made on about 4,000 calculated states. With each face left out in turn, they miss those states' thermal part by 5% on average (about threefold in a rate at 250 °C). They're less sure in the most crowded states, and at a top that is no saddle. On a conductor's layer the same fits are used, and are less sure, since they were made on insulators. They're corrected there by half of their mean miss on the clean face, for that precursor or else for others. Every site is taken to cover 0.2 nm², to match the calculated one, to ignore its neighbours and to trap each molecule that strikes it while it's empty. Desorption follows from that by detailed balance. “At once” marks a constant over kT/h, about 10¹³ s⁻¹, where this theory fails and no spread is given. A reaction's rate is how fast an unreacted site is converted for good, if that were its only reaction. A product can fall back until its by-product leaves, or until a further step uses it up, which is assumed to take a second. Only the time that a site spends unreacted is counted, so a rate can exceed that step's. A layer's group that leaves as a molecule counts as lost only once it's in the gas. An H atom that splits off an arriving molecule on a metal is assumed not to return. The rate includes the wait for a molecule, so it can't exceed the collisions, and methods that all reach that limit may still differ on the barrier. Tunnelling, other conformers and a weakly bound molecule's free gliding are left out, so the spread isn't the whole error. These are single steps on an ideal face, and not rates of growth.", "celsius": [150, 250, 350], "pressures_Pa": {"precursor": 10, "inhibitor": 100, "co-reactant": 100}}, "surfaces": {"TiN(100)": {"is": "bare TiN(100)", "work_function_eV": {"r²SCAN+rVV10": 2.79}}, "SiO₂": {"is": "amorphous SiO₂ with 4.1 OH per nm²", "note": "This is one patch of 1.5 nm² of one glass, whose sites differ from each other and from other patches'. It has strained small rings, and hollows about 5 Å deep.", "slab's_band_edges_from_the_vacuum_eV": {"r²SCAN+rVV10": {"highest_filled": -8.15, "lowest_empty": -1.93}, "HSE06-D3(BJ)": {"highest_filled": -9.09, "lowest_empty": -1.75}}}}, "precursor_on_the_clean_surfaces": {"TiN(100)": {"cell": "1.16 nm², 104 atoms before the gas, 3×3 k-points and 510 eV", "whole_molecule": {"shortest_distances_Å": {"its H to the face's Ti": 2.2}, "bader_charge_of_the_bound_molecule_e": -0.08, "binding_energy_eV": {"r²SCAN+rVV10": -1.18, "rev-vdW-DF2": -0.95, "optB88-vdW": -1.2, "spread": "0.25 eV (21%)"}, "vibrations": "calculated", "desorption": {"log10_prefactor_per_second_at_250_C": 17.9, "log10_rate_constant_per_second": {"r²SCAN+rVV10": [4.9, 7.4, 9.0], "rev-vdW-DF2": [7.6, 9.6, 10.9], "optB88-vdW": [4.7, 7.3, 8.9], "spread": [2.9, 2.3, 2.0]}}}, "fastest_reaction_by_r²SCAN+rVV10_at_250_C": {"equation": "Ru(EtCp)(dmpd) → Ru(EtCp)* + dmpd*", "doubts": ["Some of these results are doubtful; see the notes after them."], "sort": "scission of its Ru–dmpd bond", "lengths_at_its_top_Å": {"Ru–C, parting": 4.51}, "bader_charge_of_the_gas's_atoms_at_its_end_e": -1.0, "reaction_energy_eV": {"r²SCAN+rVV10": -1.68, "rev-vdW-DF2": -1.23, "optB88-vdW": -1.62, "spread": "0.45 eV (27%)"}, "vibrations": "calculated", "log10_prefactor_per_second_at_250_C": 12.5, "notes_on_the_results": {"doubts": ["One of its bonds parts where no saddle was located, so its saddle is that of another stage.", "On its path the molecule comes near its periodic image, so the values include that contact.", "Its reaction energy is that of a lower form of the product, to which no way was calculated."]}}, "other_reactions": [{"equation": "Ru(EtCp)(dmpd) → C₁₄H₁₉Ru* + H*, by C–H scission, with the H going to the face's N", "r²SCAN+rVV10": {"reaction_energy_eV": -0.44}, "notes_on_the_results": {"doubts": ["At 250 °C its product mostly falls back."]}}, {"equation": "Ru(EtCp)(dmpd) → Ru(dmpd)* + EtCp*", "doubts": ["Some of these results are doubtful; see the notes after them."], "r²SCAN+rVV10": {"reaction_energy_eV": -2.13}, "notes_on_the_results": {"doubts": ["Another proposed path, which might be lower, came to nothing in DFT.", "On its path the molecule comes near its periodic image, so the values include that contact.", "Its reaction energy is that of a lower form of the product, to which no way was calculated."]}}, {"equation": "Ru(EtCp)(dmpd) → C₁₄H₁₉Ru* + H*, by C–H scission, on the face's metal atoms", "r²SCAN+rVV10": {"reaction_energy_eV": -0.71}}]}}, "inhibitor_on_the_clean_surfaces": {"TiN(100)": {"cell": "1.16 nm², 104 atoms before the gas, 3×3 k-points and 540 eV", "whole_molecule": {"shortest_distances_Å": {"its O to the face's Ti": 1.99, "its C to the face's Ti": 2.27}, "its_most_stretched_bond": "C–O, by 14%", "bader_charge_of_the_bound_molecule_e": -1.17, "binding_energy_eV": {"r²SCAN+rVV10": -2.19, "rev-vdW-DF2": -1.7, "optB88-vdW": -1.95, "spread": "0.49 eV (22%)"}, "vibrations": "calculated", "desorption": {"log10_prefactor_per_second_at_250_C": 19.9, "log10_rate_constant_per_second": {"r²SCAN+rVV10": [-0.6, 2.7], "rev-vdW-DF2": [0.3, 4.1, 6.6], "optB88-vdW": [-2.6, 1.8, 4.7]}}}, "fastest_reaction_by_r²SCAN+rVV10_at_250_C": {"equation": "Hacac → acac* + H*, by O–H scission, with the H going to the face's N", "doubts": ["Some of these results are doubtful; see the notes after them."], "sort": "scission of its O–H bond at the face's N", "lengths_at_its_top_Å": {"O–H, parting": 1.14, "H–N, forming": 1.37}, "bader_charge_of_the_gas's_atoms_at_its_end_e": -0.5, "vibrations": "calculated", "log10_prefactor_per_second_at_250_C": 14.4, "notes_on_the_results": {"doubts": ["By r²SCAN+rVV10 at 250 °C its H could return within a second, so its rate holds only if that H is carried off."]}}, "other_reactions": [{"equation": "Hacac → C₅H₇O₂* + H*, by C–H scission, with the H going to the face's N", "notes_on_the_results": {"doubts": ["At 250 °C its product mostly falls back."]}}]}, "SiO₂": {"whole_molecule": {"shortest_distances_Å": {"its O to the face's H": 1.67}, "bader_charge_of_the_bound_molecule_e": 0.05, "binding_energy_eV": {"r²SCAN+rVV10": -1.15, "rev-vdW-DF2": -1.07, "optB88-vdW": -1.32, "HSE06-D3(BJ)": -1.18, "ωB97M-V": -1.15, "spread": "0.25 eV (22%)"}, "vibrations": "calculated", "desorption": {"log10_prefactor_per_second_at_250_C": 18.1, "log10_rate_constant_per_second": {"r²SCAN+rVV10": [5.5, 7.9, 9.5], "rev-vdW-DF2": [6.5, 8.7, 10.2], "optB88-vdW": [3.5, 6.3, 8.2], "HSE06-D3(BJ)": [7.6, 9.3], "ωB97M-V": [5.5, 7.9, 9.6]}}}, "fastest_reaction_by_r²SCAN+rVV10_at_250_C": {"equation": "OH* + Hacac → acac* + H₂O", "doubts": ["Some of these results are doubtful; see the notes after them."], "sort": "condensation of its O–H with the face's O–H group", "lengths_at_its_top_Å": {"O–H, parting": 1.37, "Si–O, parting": 1.82, "H–O, forming": 1.07, "Si–O, forming": 1.77}, "desorption_barrier_of_the_by_product_eV": {"r²SCAN+rVV10": 0.53, "rev-vdW-DF2": 0.36, "optB88-vdW": 0.45, "HSE06-D3(BJ)": 0.33, "ωB97M-V": 0.49, "spread": "0.20 eV (38%)"}, "vibrations": "calculated", "log10_prefactor_per_second_at_250_C": 11.8, "notes_on_the_results": {"doubts": ["A stretch of its way has no located saddle, and a higher one may lie there."]}}, "other_reactions": [{"equation": "Hacac → acac* + H*, by O–H scission, opening one of the face's Si–O bonds", "notes_on_the_results": {"doubts": ["At 250 °C its product mostly falls back."]}}]}}, "inhibitor_layers": {"TiN(100)": {"form": "a layer of C₅H₇O₂ from Hacac, held by O–Ti bonds (Hacac → C₅H₇O₂* + ½ H₂)", "doubts": ["Some of these results are doubtful; see the notes after them."], "molecules_in_the_cell": 6, "molecules_per_nm2": 3.4, "height_Å": 5.0, "bonds_to_the_face": {"O–Ti": {"for_each_molecule": 2.0, "mean_Å": 1.98}}, "share_of_the_face_hidden_from_above": 0.95, "widest_opening_from_above_Å": 0.7, "widest_opening_with_one_missing_Å": 2.2, "energy_of_adding_the_first_eV": {"r²SCAN+rVV10": -2.22, "rev-vdW-DF2": -1.87, "optB88-vdW": -2.12, "spread": "0.35 eV (16%)"}, "loss_by_H₂": {"equation": "C₅H₇O₂* + H₂ → Hacac + H*", "note": "In r²SCAN+rVV10 its top is crossed far faster than this, and the rate is set by the escape of what leaves.", "reaction_energy_with_the_by_product_adsorbed_eV": {"r²SCAN+rVV10": 0.97, "rev-vdW-DF2": 1.17, "optB88-vdW": 1.17, "spread": "0.20 eV (21%)"}, "reaction_energy_with_the_by_product_in_the_gas_eV": {"r²SCAN+rVV10": 2.23, "rev-vdW-DF2": 1.91, "optB88-vdW": 2.25, "spread": "0.34 eV (15%)"}, "vibrations": "calculated", "log10_rate_per_molecule_per_second": {"r²SCAN+rVV10": [-16.7, -11.6, -8.1], "rev-vdW-DF2": [-12.9, -9.2, -7.2], "optB88-vdW": [-16.9, -11.8, -8.3], "spread": [4.0, 2.6, 1.1]}}, "notes_on_the_results": {"doubts": ["The program warned of the cell with 3 molecules (density in vacuum).", "The program warned of the cell with 4 molecules (density in vacuum).", "The program warned of the cell with 5 molecules (density in vacuum).", "The program warned of the cell with 7 molecules (density in vacuum).", "The program warned of the layer with a hole (density in vacuum)."]}}, "SiO₂": {"doubts": ["Some of these results are doubtful; see the notes after them."], "molecules_in_the_cell": 1, "molecules_per_nm2": 0.7, "height_Å": 4.3, "bonds_to_the_face": {"O–Si": {"for_each_molecule": 2.0, "mean_Å": 1.82}}, "hydrogen_bonds": {"the face's O–H to its O": {"for_each_molecule": 1.0, "mean_Å": 1.97}}, "share_of_the_face_hidden_from_above": 0.24, "widest_opening_from_above_Å": 8.0, "face's_protons_left_in_the_cell": {"O–H": 7}, "energy_of_adding_the_first_eV": {"r²SCAN+rVV10": -1.19, "rev-vdW-DF2": -1.0, "optB88-vdW": -1.19, "HSE06-D3(BJ)": -1.16, "ωB97M-V": -1.25, "spread": "0.25 eV (21%)"}, "notes_on_the_results": {"doubts": ["By r²SCAN+rVV10 this form wouldn't be taken up in 100 s at 100 Pa and then stay for a second, between 100 and 300 °C, so the layer may not form.", "The layer that we call full hides 24% of the face, not counting the face's own groups, and has an opening 8.0 Å wide. One more molecule can be added, and only our criterion on its energy stops the layer there."]}}}, "precursor_on_a_full_layer": {"TiN(100)": {"cell": "1.78 nm², with 244 atoms in the slab and its layer, 2×2 k-points and a cutoff of 540 eV", "not_searched": ["The clean face's reaction Ru(EtCp)(dmpd) → C₁₄H₁₉Ru* + H*, by C–H scission, on the face's metal atoms wasn't searched here.", "The clean face's reaction Ru(EtCp)(dmpd) → C₁₄H₁₉Ru* + H*, by C–H scission, with the H going to the face's N wasn't searched here."], "whole_molecule": {"shortest_distances_Å": {"its H to an inhibitor's H": 2.18}, "height_of_its_Ru_above_the_undisturbed_layer's_highest_heavy_atom_Å": 3.4, "bader_charge_of_the_bound_molecule_e": 0.0, "binding_energy_eV": {"r²SCAN+rVV10": -0.61, "rev-vdW-DF2": -0.51, "optB88-vdW": -0.76, "spread": "0.25 eV (41%)"}, "vibrations": "estimated", "desorption": {"log10_rate_constant_per_second": {"r²SCAN+rVV10": ["at once", "at once", "at once"], "rev-vdW-DF2": ["at once", "at once", "at once"], "optB88-vdW": [11.2, 12.7, "at once"]}}}}, "SiO₂": "It wasn't calculated, since this layer isn't shown to stay at any of these temperatures, by any of the methods."}, "precursor_on_a_layer_with_one_molecule_missing": {"TiN(100)": {"cell": "1.78 nm², with 230 atoms in the slab and its layer, 2×2 k-points and a cutoff of 540 eV", "not_searched": ["The clean face's reaction Ru(EtCp)(dmpd) → C₁₄H₁₉Ru* + H*, by C–H scission, on the face's metal atoms wasn't searched here.", "The clean face's reaction Ru(EtCp)(dmpd) → C₁₄H₁₉Ru* + H*, by C–H scission, with the H going to the face's N wasn't searched here.", "The products of scission of its Ru–EtCp bond didn't keep their bonds as DFT relaxed them."], "whole_molecule": {"shortest_distances_Å": {"its H to an inhibitor's H": 2.13}, "height_of_its_Ru_above_the_undisturbed_layer's_highest_heavy_atom_Å": 3.4, "bader_charge_of_the_bound_molecule_e": 0.0, "binding_energy_eV": {"r²SCAN+rVV10": -0.6, "rev-vdW-DF2": -0.5, "optB88-vdW": -0.76, "spread": "0.26 eV (43%)"}, "vibrations": "estimated", "desorption": {"log10_rate_constant_per_second": {"r²SCAN+rVV10": ["at once", "at once", "at once"], "rev-vdW-DF2": ["at once", "at once", "at once"], "optB88-vdW": [11.1, 12.6, "at once"]}}}}, "SiO₂": "It wasn't calculated, since this layer isn't shown to stay at any of these temperatures, by any of the methods."}, "comparison": {"about": "These are calculated steps on ideal slabs, and no forecast of whether or where a film grows, even where the methods agree. A rule that we built on such steps called 22 of 50 published cases of selective deposition rightly (44%), where always saying “no selectivity” gets 25. What follows comes from the same states as the rates above. The precursor's uptake is how often an empty site gains it for at least a second. Where the bound molecule stays that long, every collision is assumed to count, less any that a calculated saddle before that state turns back. Otherwise it's the collisions times the chance of its likeliest reaction that leaves its central atom there. It has a range where a product can fall back or carry that atom off, or where the whole molecule, if it ignored its neighbours, would fill most sites but leaves within a second, as the further step that uses that state up takes a second or no time. Where r²SCAN+rVV10 has a by-product leave within that second, its calculated exit is the further step, and gives no range. By our own criterion the inhibitor stays where a lone molecule takes the layer's form within 100 s at 100 Pa, and then can't return to the gas within a second. A form that loses an H to a metal, or an acidic one to a bare metallic nitride's N or a metal's adsorbed O (whose hop to the metal is assumed), stays instead unless it's over 0.2 eV uphill in free energy, with that H adsorbed or gone as H₂ at 0.1 Pa, and always where we lack the H's energy. The layer is then taken to be complete, unless heat removes one of its molecules, or takes one over the top of a scission on a metal (other than a β hydrogen's), within a second, which may only thin it, and the precursor then has no rate. Nor has it where a form that wouldn't last crosses such a top, or loses one of two fragments other than H, sooner than it returns to the gas. Otherwise, where no form stays the surface is taken to be clean, though a few molecules may still break there, and where only another form does, whose layer wasn't calculated, the precursor has no rate. A layer is full by our own cut-off on what a further molecule gains, and a missing molecule's site is as it was before the inhibitor came. Further bonds, cross-links and reactions of a molecule's leftover ligands are left out, and only a few sorts of loss were searched. A form that has given off a by-product is assumed not to return, though on a hydroxylated oxide it might, by taking a neighbouring OH's proton.", "the_inhibitor's_fate": {"TiN(100)": {"note": "These leave out its decomposition, which has no calculated rate.", "r²SCAN+rVV10": ["stays unless it decomposes", "stays unless it decomposes", "stays unless it decomposes"], "rev-vdW-DF2": ["stays unless it decomposes", "stays unless it decomposes", "stays unless it decomposes"], "optB88-vdW": ["stays unless it decomposes", "stays unless it decomposes", "stays unless it decomposes"]}, "SiO₂": {"r²SCAN+rVV10": ["reacts too slowly to stay", "doesn't stay", "doesn't stay"], "rev-vdW-DF2": ["reacts too slowly to stay", "doesn't stay", "doesn't stay"], "optB88-vdW": ["reacts too slowly to stay", "doesn't stay", "doesn't stay"], "HSE06-D3(BJ)": ["reacts too slowly to stay", "doesn't stay", "doesn't stay"], "ωB97M-V": ["reacts too slowly to stay", "reacts too slowly to stay", "doesn't stay"]}}, "log10_of_the_precursor's_uptake_on_TiN(100)_over_that_on_SiO₂": {"without the inhibitor": {"r²SCAN+rVV10": ["-6.9 to 3.4", "0.4 to 2.6", "-0.7 to 1.1"], "rev-vdW-DF2": ["-10.3 to 2.4", "-1.4 to 1.2", "-2.4 to 0.0"], "optB88-vdW": ["-5.8 to -1.6", -1.4, -2.4], "spread": [5.0, 4.0, 3.5]}}, "at_250_C": {"the inhibitor": "By r²SCAN+rVV10, on TiN(100) the inhibitor stays unless it decomposes, and on SiO₂ it doesn't stay. On TiN(100) the layer's form lasts only if the H that it loses is carried off. On TiN(100) no rate is given for the layer's loss by heat. On SiO₂ the inhibitor would react in about 10^3.6 s, so a longer dose or a slightly lower barrier would leave some of it.", "without the inhibitor": "By r²SCAN+rVV10, on TiN(100) the precursor is taken up by reacting (Ru(EtCp)(dmpd) → Ru(EtCp)* + dmpd*), at about 10^-3 s⁻¹, or at about 10^0 s⁻¹ if the product of another path (Ru(EtCp)(dmpd) → C₁₄H₁₉Ru* + H*, by C–H scission, with the H going to the face's N), which can fall back, is used up at once. On TiN(100) part of that reaction's way has no calculated top, so the rate may be too high. On SiO₂ the precursor is taken up by reacting (O–H* + Ru(EtCp)(dmpd) → O–Ru(EtCp)* + Hdmpd), at very roughly 10^-3 s⁻¹. On SiO₂ the top is approximate, so the rate is rough. Its calculated uptake is left undecided between the two by r²SCAN+rVV10 and rev-vdW-DF2, but at least tenfold faster on SiO₂ by optB88-vdW."}}, "run_times": {"about": "Measured hours of all the calculations that this pair draws on, most of which other records share. A card is a GPU.", "programs": ["dft", "dft", "PET-MAD-S 1.6.0", "dft-python", "simple-dftd3 1.7"], "r²SCAN+rVV10": {"core_hours": 2343.75, "card_hours": 1.24}, "rev-vdW-DF2": {"core_hours": 158.84}, "optB88-vdW": {"core_hours": 184.75}, "HSE06-D3(BJ)": {"core_hours": 8.52, "card_hours": 0.15}, "ωB97M-V": {"core_hours": 1.23, "card_hours": 0.42}, "searches, and other runs": {"core_hours": 933.78, "card_hours": 0.28}}}